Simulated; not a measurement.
{"formula": "Mg2PdSi", "space_group": "P6_3/mmc", "property": "plasma frequency and Fermi velocity", "method": {"name": "r²SCAN", "program": "The DFT code and BoltzTraP2 26.3.1", "known_error": "In our tests on 28 metals, its plasma frequencies missed the measured ones by 13% in the median and were mostly too high, most of all in the magnets Fe and FeSn, at 1.7 and 2.6 times the measured."}, "notes": ["BoltzTraP2 interpolated the bands from 135 irreducible k-points. The sums over the Fermi surface are at 300 K, without spin–orbit coupling. The plasma frequency is Drude's, unscreened. All electrons are taken to have one mean free path λ, which isn't calculated. Correlations that make electrons heavier are left out."], "structure": {"cell": {"a": 4.286, "c": 8.607}, "sites": [["Mg", "4f", "1/3", "2/3", 0.586], ["Pd", "2c", "1/3", "2/3", 0.25], ["Si", "2b", 0, 0, 0.25]], "relaxed_in": "r²SCAN", "starting_structure": "a calculated one from the Alexandria database"}, "values": {"plasma_frequency_eV": 5.02, "rms_fermi_velocity_1e5_m_per_s": 7.28, "resistivity_times_mean_free_path_1e-16_ohm_m2": 16.4, "lowest_plasma_frequency_eV": 3.16, "highest_plasma_frequency_eV": 5.73, "resistivity_times_mean_free_path_along_best_axis_1e-16_ohm_m2": 13.5, "resistivity_times_mean_free_path_along_worst_axis_1e-16_ohm_m2": 28.8}, "ground_state": {"method": "r²SCAN", "program": "dft", "energy_above_hull_meV_per_atom": 39, "magnetic_order": "none"}, "notes_on_the_results": {"notes": ["The plasma frequency is 5.73 eV in the ab plane and 3.16 along c, with a root mean square of 5.02. On their own k-mesh, these sums have 0.31 states per eV and atom at the Fermi level.", "The resistivity times λ is 13.5 × 10⁻¹⁶ Ω m² in the ab plane and 28.8 along c, with a harmonic mean of 16.4."]}, "run_times": {"this_property": ["r²SCAN single point with band energies, 2 runs (8 atoms, 405 k-points): 11 s (bands at 64 k-points) and 11 s (bands at 135 k-points) on 4 vCPUs (AMD EPYC).", "r²SCAN single point with band energies (8 atoms, 405 k-points, bands at 320 k-points): 8 s on 16 vCPUs (AMD EPYC).", "BoltzTraP2, band interpolation and Boltzmann transport, 2 runs (8 atoms, 6 bands): 13 s (64 irreducible k-points) and 13 s (135 irreducible k-points) on 4 vCPUs (Intel Xeon).", "Together these used 5.3 vCPU-minutes."]}}